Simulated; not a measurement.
{"formula": "RbSmP4O12", "space_group": "C2/c", "property": "lattice thermal conductivity", "of": {"temperature_K": 300}, "method": {"name": "the phonons' Boltzmann equation with three-phonon, four-phonon and isotope scattering, and wave-like tunnelling between branches, on forces from r²SCAN", "program": "Our DFT code, phono3py 4.13 and FourPhonon 1.3, with our own scripts for the force constants", "known_error": "In our test of r²SCAN near 300 K on 44 crystals that are bonded in three dimensions, it lay typically 13% above single crystals' measured values and 50% above polycrystals', and one in ten was off by a factor of 2."}, "notes": ["The conductivity is a mean over directions, for the perfect lattice as it is at 0 K, whether or not that survives to this temperature.", "The force constants were fitted to the forces in 70 randomly displaced supercells, with Born charges found by perturbation theory in our DFT code with r²SCAN.", "The strongest bonds set the cubic forces' share, which says little of a loosely held atom.", "The carriers' medians are weighted by the heat that each mode carries, and that of the free path needn't be the product of the other two. These medians follow whichever modes still carry the heat, so more scattering can raise them.", "Branches are counted from the lowest at each wavevector.", "The phonons' mesh has 150 wavevectors, and a listed mode's share of the heat is that of all its equivalent wavevectors together. The modes nearest Γ also stand for the longer waves that the mesh misses, so their shares, and those of the lowest frequencies, depend on the mesh. The four-phonon rates are sampled at random, so the lifetime and share of a mode that is scattered mostly that way can be far off.", "Tunnelling between branches is in the conductivity, and is left out of the shares of the heat and of the medians.", "The 4f levels of Sm, which scatter phonons and hold heat in a real crystal, are left out.", "Wavevectors q are in the reciprocal axes of the conventional cell.", "Our tests of these vibrations against measurement had no crystal with a partly filled 4f shell in the core.", "The remaining notes are on the crystal's structure and ground state.", "Sm is calculated as trivalent, with its 4f electrons held in the core, so their moment and levels are left out. Its PAW file is pslibrary's, regenerated with an added f projector that was set by agreement with VASP.", "Sm's empty 4f level may really lie below the conduction band, and narrow the gap.", "The gap in r²SCAN is usually too narrow, unless a real 4f level lies inside it."], "values": {"conductivity_W_per_m_K": 1.4, "conductivity_by_axis_W_per_m_K": {"a": 1.5, "b": 1.4, "c": 1.2}, "isotopically_pure_conductivity_W_per_m_K": 1.4, "conductivity_in_100_nm_grains_W_per_m_K": 1.2, "conductivity_by_axis_within_one_100_nm_grain_W_per_m_K": {"a": 1.3, "b": 1.2, "c": 1.0}, "frequency_below_which_heat_is_carried_in_100_nm_grains_cm-1": {"50%": 56, "90%": 398}, "percent_of_heat_by_the_lowest_three_branches_in_100_nm_grains": 42, "lattice_thermal_diffusivity_mm2_per_s": 0.7, "isochoric_heat_capacity_MJ_per_m3_K": 1.95, "heat_carriers": {"median_free_path_nm": 10, "median_speed_km_per_s": 2.2, "median_lifetime_ps": 4.8, "percent_of_heat_capacity_that_carries_half_the_heat": 0.76}, "frequency_below_which_heat_is_carried_cm-1": {"50%": 52, "90%": 331}, "percent_of_heat_by_frequency_cm-1": {"0 to 100": 76, "100 to 200": 11, "200 to 300": 2, "300 to 400": 4, "400 to 500": 3, "500 to 600": 2, "over 600": 3}, "percent_of_heat_by_branch": {"1": 16, "2": 17, "3": 17, "4": 7, "5": 9, "6": 3, "7 to 108": 31}, "modes_that_carry_the_most_heat": [{"branch": 3, "at": "q = (0, 0, 1/5)", "equivalent_wavevectors": 2, "frequency_cm-1": 33, "speed_km_per_s": 4.4, "lifetime_ps": 19, "percent_of_heat": 5.6}, {"branch": 3, "at": "q = (0, 1/3, 0)", "equivalent_wavevectors": 2, "frequency_cm-1": 35, "speed_km_per_s": 4.0, "lifetime_ps": 12, "percent_of_heat": 4.3}, {"branch": 1, "at": "q = (0, 1/3, 1/5)", "equivalent_wavevectors": 4, "frequency_cm-1": 26, "speed_km_per_s": 2.3, "lifetime_ps": 19, "percent_of_heat": 3.4}, {"branch": 2, "at": "q = (0, 1/3, 0)", "equivalent_wavevectors": 2, "frequency_cm-1": 29, "speed_km_per_s": 3.0, "lifetime_ps": 16, "percent_of_heat": 3.4}, {"branch": 2, "at": "q = (1/5, 0, 0)", "equivalent_wavevectors": 2, "frequency_cm-1": 27, "speed_km_per_s": 3.0, "lifetime_ps": 17, "percent_of_heat": 3.3}, {"branch": 2, "at": "q = (1/5, 0, −1/5)", "equivalent_wavevectors": 2, "frequency_cm-1": 25, "speed_km_per_s": 2.6, "lifetime_ps": 24, "percent_of_heat": 3.2}, {"branch": 5, "at": "q = (0, 1/3, 1/5)", "equivalent_wavevectors": 4, "frequency_cm-1": 53, "speed_km_per_s": 4.0, "lifetime_ps": 5.4, "percent_of_heat": 2.9}, {"branch": 1, "at": "q = (1/5, 0, 0)", "equivalent_wavevectors": 2, "frequency_cm-1": 27, "speed_km_per_s": 2.9, "lifetime_ps": 16, "percent_of_heat": 2.8}], "heat_capacity_weighted_anharmonic_linewidth_percent_of_frequency": 2.8, "cubic_forces_at_classical_thermal_displacements_percent_of_harmonic": 13, "four_phonon_percent_of_heat_carrying_phonons_scattering": 16, "tunnelling_percent_of_conductivity": 25}, "structure": {"cell": {"a": 7.867, "b": 12.746, "c": 10.599, "beta": 111.23}, "sites": [["Rb", "4e", 0, 0.1869, 0.25], ["Sm", "4e", 0, 0.8784, 0.25], ["P", "8f", 0.0391, 0.3337, 0.9909], ["P", "8f", 0.2181, 0.4766, 0.4407], ["O", "8f", 0.0608, 0.2517, 0.6087], ["O", "8f", 0.0668, 0.4322, 0.908], ["O", "8f", 0.1009, 0.3741, 0.4405], ["O", "8f", 0.1454, 0.0072, 0.4203], ["O", "8f", 0.2081, 0.3045, 0.1057], ["O", "8f", 0.2236, 0.0337, 0.6767]], "relaxed_in": "r²SCAN", "starting_structure": "a measured one from the Crystallography Open Database"}, "ground_state": {"method": "r²SCAN", "program": "our DFT code", "energy_above_hull_meV_per_atom": 0, "magnetic_order_without_4f_moments": "none"}, "notes_on_the_results": {"notes": ["The conductivity would be 18% higher without four-phonon scattering, and unchanged in the relaxation-time approximation.", "Our own correction for the longest sound waves, which phono3py's mesh samples poorly, gives 13% of the conductivity.", "The grains' walls are taken to scatter every phonon. The conductivity in grains includes 0.34 W/(m K) of tunnelling, which was calculated again with the walls' scattering added to the modes' widths. The values by axis within one grain include tunnelling.", "Tunnelling isn't calculated again for the mean values without four-phonon scattering and with one isotope of each element, but is held at 0.34 W/(m K).", "By the fitted force constants, the lowest optical mode at Γ is 41 cm⁻¹, moving the atoms mostly along a, with 85% of its kinetic energy on Rb; and the lowest mode of the waves that double the cell, at q = (0, 0, 1/2), is 32 cm⁻¹, with 65% of its kinetic energy on Rb and 18% on O. Under 40 cm⁻¹ the fit can be off by tens of cm⁻¹, and can hide a weak instability. A mode can be low because its atoms are heavy, so these shares needn't show which atom is held most loosely.", "A separate calculation of its harmonic spectrum, by frozen waves, found no imaginary mode at its own wavevectors."]}, "run_times": {"this_property": ["Drawing of randomly displaced supercells: 5 s on 4 vCPUs (AMD EPYC).", "Our DFT code, r²SCAN single point, 72 runs: from 9 s (144 atoms, 1 k-point) to 45 s (180 atoms, 4 k-points) on 16 vCPUs, summing to 23 min.", "Our DFT code, r²SCAN single point, 2 runs (108 atoms, 1 k-point): 19 to 22 s each on 4 vCPUs (AMD EPYC).", "Our DFT code, r²SCAN DFPT permittivity and Born charges with their ground state (36 atoms, 3×3×3 k-mesh): 3.7 min on 16 vCPUs (AMD EPYC).", "phono3py and FourPhonon, phonon Boltzmann transport with three-phonon scattering and randomly sampled four-phonon processes, after a fit of force constants to given forces (36 atoms, 150 three-phonon q-points): 13 min on 16 vCPUs (Intel Xeon).", "Together these used 11 vCPU-hours."]}}